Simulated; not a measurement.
{"formula": "Y6AgGe2", "space_group": "P-62m", "property": "electric field gradients and quadrupole couplings", "method": {"name": "r²SCAN", "program": "dft", "known_error": "In our tests on 74 crystals, none a known magnet or with a U, 83 quadrupole couplings lay typically 10% from the measured ones, but small ones can be far off, and in four salts with nearly degenerate d orbitals Fe's Mössbauer splittings were mostly 1.6 to 3 times too large."}, "notes": ["The gradients are for atoms at rest. Vzz is the tensor's principal value of largest size. A coupling is the size of eQVzz/h, for the isotope's tabulated quadrupole moment Q (Stone, IAEA, INDC(NDS)-0833, 2021). A site's number counts its element's sites in the structure's order.", "The gradients are those of the magnetic state, whose order, uneven filling of the orbitals or slight distortion can give a site a gradient or an asymmetry that the structure's symmetry forbids. Where it makes a site's atoms differ, the largest is given. An NQR line leaves out the hyperfine field of that order, which would split it.", "The remaining notes are on the crystal's structure and ground state.", "r²SCAN can give a metal moments that are too large, or that the real one lacks, and can choose the wrong order."], "caution": "Some of these results are doubtful; see the notes after them.", "structure": {"cell": {"a": 8.037, "c": 4.26}, "sites": [["Y", "3f", 0.4068, 0, 0], ["Y", "3g", 0.7351, 0, 0.5], ["Ag", "1a", 0, 0, 0], ["Ge", "2d", "1/3", "2/3", 0.5]], "relaxed_in": "r²SCAN", "starting_structure": "a calculated one from the Open Quantum Materials Database"}, "values": {"sites": {"Y1": {"Vzz_1e21_V_per_m2": -0.43, "asymmetry": 0.27}, "Y2": {"Vzz_1e21_V_per_m2": -1.22, "asymmetry": 0.95}, "Ag": {"Vzz_1e21_V_per_m2": 8.25, "asymmetry": 0.0}, "Ge": {"Vzz_1e21_V_per_m2": 3.88, "asymmetry": 0.0, "Vzz_axis": "along c", "isotope": "73Ge", "quadrupole_coupling_size_MHz": 18.4, "highest_NQR_line_MHz": 3.06}}}, "ground_state": {"method": "r²SCAN", "program": "dft", "energy_above_hull_meV_per_atom": 66, "magnetic_order": "ferromagnetic"}, "notes_on_the_results": {"notes": ["By Löwdin's projections, Ge's p orbital along the axis of Vzz holds 1.10 electrons, and the two across it 1.15 each on average. These counts move charge from anions to cations, so they compare only between sites with like neighbours, and to about 0.03 electron. In our tests an imbalance of under 0.2 electron followed the gradient poorly.", "At Y1, Y2 and Ag, a coarser mesh of k-points may change the gradient by up to a quarter, or by 0.04 × 10²¹ V/m² where it is small.", "Where the asymmetry is near 1, Vzz's sign and axis say little."]}, "run_times": {"this_property": ["r²SCAN single point with electric field gradients, 2 runs (9 atoms, spin-polarised): 94 s (960 k-points) and 2.5 min (1,900 k-points) on 16 vCPUs (Intel Xeon).", "r²SCAN single point (9 atoms, 432 k-points, spin-polarised): 76 s on 4 vCPUs (AMD EPYC).", "Together these used 70 vCPU-minutes."]}}